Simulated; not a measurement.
{"formula": "CsGdSeS", "space_group": "P6_3mc", "property": "relaxed structure and formation energy", "method": {"name": "r²SCAN+rVV10", "program": "dft"}, "notes": ["A learned potential took the relaxation's first steps, and DFT finished it. No distortion of lower symmetry was looked for, except any that an order of spins or orbitals brings, so the crystal may be unstable against one.", "The hull is built from a list of measured and predicted phases of these elements, in the same method. Most of those were relaxed by a learned potential and then loosely by DFT, which in a few left the potential's cell as it was.", "Our list of phases has no other structure of this formula, so none was compared.", "Its gap is called direct or indirect in the zone of the magnetic cell, which is twice as large as the crystal's primitive cell and folds its bands.", "The gap in r²SCAN+rVV10 is typically 20 to 30% too narrow, by our tests.", "r²SCAN+rVV10 can choose the wrong magnetic order, or give one to a crystal that really has none."], "values": {"formation_energy_eV_per_atom": -2.072, "energy_above_hull_meV_per_atom": 4, "cohesive_energy_eV_per_atom": 4.78, "band_gap_eV": 2.3, "gap_is_direct": true, "least_direct_gap_eV": 2.3, "density_g_per_cm3": 5.4, "volume_Å3_per_atom": 30.82, "magnetic_order": "antiferromagnetic", "kind_of_order_is_decided_in_this_method": true, "net_moment_μB_per_formula_unit": 0.0, "dimensions_of_bonding": 3, "is_polar": true, "nearest_neighbours_Å": {"Gd–S": 2.81, "Gd–Se": 2.9, "Cs–S": 3.49}, "neighbours": {"Cs": "3 S at 3.49 Å and 3 Se at 3.54 Å [distorted CsS₃Se₃ trigonal prism]", "Gd": "3 S at 2.81 Å and 3 Se at 2.90 Å [GdS₃Se₃ octahedron, angles 86 to 96°]", "Se": "3 Gd at 2.90 Å and 3 Cs at 3.54 Å", "S": "3 Gd at 2.81 Å and 3 Cs at 3.49 Å"}, "lowest_mixture_of_other_formulas": [{"formula": "CsGdSe2", "space_group": "P6_3/mmc", "share_of_atoms": 0.5, "formation_energy_eV_per_atom": -2.014, "structure_is_by_analogy": true}, {"formula": "CsGdS2", "space_group": "P6_3/mmc", "share_of_atoms": 0.5, "formation_energy_eV_per_atom": -2.139}], "energy_above_that_mixture_meV_per_atom": 4}, "structure": {"cell": {"a": 4.176, "c": 16.322}, "sites": [["Cs", "2b", "1/3", "2/3", 0], ["Gd", "2a", 0, 0, 0.2427], ["Se", "2b", "1/3", "2/3", 0.3415], ["S", "2b", "1/3", "2/3", 0.6548]], "relaxed_in": "r²SCAN+rVV10", "before_relaxation": {"source": "a calculated one from the Open Quantum Materials Database", "space_group": "P6_3mc", "cell": {"a": 4.216, "c": 16.432}, "sites": [["Cs", "2b", "1/3", "2/3", 0], ["Gd", "2a", 0, 0, 0.2434], ["Se", "2b", "1/3", "2/3", 0.3421], ["S", "2b", "1/3", "2/3", 0.6569]]}}, "notes_on_the_results": {"notes": ["Through its 3 Se and 3 S, Gd shares edges with 6 Gd. That count leaves out Cs.", "The formation energy is relative to bcc Cs, ferromagnetic hcp Gd, trigonal Se and orthorhombic S₈.", "The relaxed crystal is itself among the listed phases, one from OQMD."], "on_the_method": {"known_error": "On compounds with a large volume per atom in our tests, it missed measured formation enthalpies by 0.06 eV per atom and volumes by 1.7% on average. Its competing phases and elements may have used any of our builds. Put on one zero, their energies agreed within 0.13 meV per atom in nine of ten, but about one magnetic run in fifty ended in another state."}}, "run_times": {"relaxation_and_ground_state": ["The learned potential PET-OMat, first guess at the structure, which DFT may not use (8 atoms): 10 s on 4 vCPUs (AMD EPYC).", "r²SCAN+rVV10 single point, 8 runs (spin-polarised): from 13 s (8 atoms, 72 k-points, light settings) to 25 s (8 atoms, 300 k-points) on 4 vCPUs (AMD EPYC), summing to 2.3 min.", "r²SCAN+rVV10 single point, 5 runs (spin-polarised): from 10 s (16 atoms, 36 k-points, light settings) to 40 s (16 atoms, 150 k-points) on 16 vCPUs (AMD EPYC), summing to 92 s.", "r²SCAN+rVV10 relaxation (8 atoms, 72 k-points, spin-polarised, 5 steps): 13 s on 16 vCPUs (AMD EPYC).", "r²SCAN+rVV10 single point with band energies, 2 runs (16 atoms, 150 k-points, spin-polarised): 34 s (bands at 15 k-points) and 40 s (bands at 44 k-points) on 16 vCPUs (AMD EPYC).", "Together these used 58 vCPU-minutes."]}}